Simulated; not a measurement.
{"formula": "BaFe2AmO5", "space_group": "P4/mmm", "property": "magnetic ordering temperature, exchange couplings and magnons", "method": {"name": "r²SCAN linear response, with a classical Monte Carlo", "program": "The DFT code and UppASD 6.0.2", "known_error": "For each of ten metals of 3d elements in our tests, it gave too high an ordering temperature, by a factor of up to two, and for SrFeO₃ by four."}, "notes": ["These values belong to the calculated collinear order, which may well not be the real one, and another order would have others.", "The spins are turned slightly, with all the electrons free to relax, and the energy is mapped on E = −Σ J e·e over pairs of unit vectors, so a positive J favours parallel spins.", "The response is on a k-mesh of 567 points, with 192 empty bands and a smearing of 0.1 eV.", "The response leaves out the U with which the crystal was relaxed.", "The Curie–Weiss temperature is much rougher than an ordering temperature, and can have the wrong sign where couplings compete.", "An element's sites are numbered as they come in the structure.", "The remaining notes are on the crystal's structure and ground state.", "Nearly all the compounds of Am from which the hull is built are copies of like elements' compounds, so a missing competing phase is likelier than usual.", "A partly filled 5f shell has several states in r²SCAN, and a calculation can end in one that is up to 0.1 eV per atom above the lowest, with another gap and another ranking of the magnetic orders. In our tests against measurement, r²SCAN bound trivalent americium too weakly, by about 0.8 eV for each Am atom, and tetravalent by 0.4. So it can make americium divalent where it really isn't.", "The ground state's moments on americium are the spins alone, without the orbital moments that spin–orbit coupling brings. In trivalent americium, the usual kind, the orbital moment cancels the spin, so americium may really have no moment.", "r²SCAN puts the filled 5f levels of americium too high and the empty ones too low, which can close a gap.", "r²SCAN+U can choose the wrong magnetic order, or give one to a crystal that really has none."], "caution": "Some of these results are doubtful; see the notes after them.", "structure": {"cell": {"a": 3.965, "c": 7.608}, "sites": [["Ba", "1a", 0, 0, 0], ["Fe", "2h", 0.5, 0.5, 0.2657], ["Am", "1b", 0, 0, 0.5], ["O", "1c", 0.5, 0.5, 0], ["O", "4i", 0, 0.5, 0.3057]], "relaxed_in": "r²SCAN+U (U = 2.5 eV on Fe)", "starting_structure": "a calculated one, made by putting other elements into a structure from the Materials Project or the Crystallography Open Database, with its cell estimated from like compounds, by learned potentials and a fit to DFT's volumes"}, "values": {"neel_temperature_K": null}, "ground_state": {"method": "r²SCAN+U", "program": "dft", "energy_above_hull_meV_per_atom": 18, "magnetic_order": "antiferromagnetic"}, "notes_on_the_results": {"notes": ["Because of the f moments of Am, none of the figures below is given as a value.", "An oxide or a halide without a gap is often a false metal, whose couplings can be far from the real crystal's.", "In this calculation it is a metal. Its spins are Fe 4.28 and Am 5.92 μB, with what they induce around them. The moment on O1 (0.22 μB) counts as induced, and not as a spin. Spin–orbit coupling is left out, and the functional describes the f moments of Am badly, so what follows may be far from the truth.", "The chief couplings in meV, each with the first atom's number of such neighbours and how their spins lie: Fe–Am −14.7 (4 at 3.32 Å, half opposed); Fe–Fe +69.3 (1 at 3.57 Å, parallel), −27.1 (4 at 3.97 Å, opposed), −6.2 (1 at 4.04 Å, parallel), +1.3 (4 at 5.33 Å, opposed), −2.7 (4 at 5.66 Å, opposed); Am–Am +0.03 (4 at 3.97 Å, opposed).", "All of one atom's couplings add up to: Fe +181, Am +12.4 meV. In such a sum each counts as positive where it favours this order. The model fades them out between 7 and 14 Å, and each sum is of the faded ones, though the chief couplings are given whole. Pairs that the crystal's symmetry relates have different couplings in this order, which no Heisenberg model on a rigid lattice would give. The couplings are therefore averaged, and then add up to: Fe +174, Am −0.69 meV. In the model, parallel spins lie 112 meV per spin above this order, with the structure held.", "Cooled in UppASD, the model ends in a spiral or canted state, 6.9 meV per spin below this order. That gain is 10.6% of the cooled state's energy. In that state the Fe–Am pairs at 3.32 Å that are parallel in this order have a mean cosine of −0.29, and the Fe–Am pairs at 3.32 Å that are opposed in this order have a mean cosine of −0.29. That is for the averaged couplings. With those that were calculated, a small turn lowers this order's energy markedly, so a canted state or another order may lie lower.", "In a classical Monte Carlo (UppASD) the cooled state orders at 323 K, against 682 K in mean field. That state isn't the collinear order that was calculated. Couplings from small turns may not hold so far from the calculated order, so they suggest only that turning some spins would lower it. The Curie–Weiss temperature is −414 K.", "The remaining notes are on the crystal's structure and ground state.", "The crystal lies 18 meV per atom above another structure of this formula, one built by analogy with a form of BaNdFe₂O₅, in space group Pmma.", "The lowest calculated mixture of competing phases rests on the fitted energy of Fe, with which that metal's compounds are usually off by 0.1 eV for each of its atoms, and seldom by over 0.3. Alloys and other metal-rich compounds of Fe are left out in r²SCAN+U, and one of them might lower the mixture.", "In its magnetic order, a distortion strains the crystal by up to 0.2%, which is averaged out in the structure that is given.", "The crystal comes out as a metal with its U, which suits insulators: a U favours moments, and an order of charges or orbitals that would open a gap can be missed.", "Spin–orbit coupling takes the ground state's density of states at the Fermi level from 0.06 to 0.10 per eV per atom."]}, "run_times": {"this_property": ["r²SCAN single point (18 atoms, 72 k-points, spin-polarised, light settings): 63 s on 4 vCPUs (Intel Xeon).", "r²SCAN single point with exchange couplings (18 atoms, 567 k-points, spin-polarised): 2.5 h on 32 vCPUs (Intel Xeon).", "UppASD, classical Heisenberg Monte Carlo temperature scan with the model's ground state (6 spins and 818 couplings per cell, supercells of some thousands of spins): 61 s on 16 vCPUs (AMD EPYC).", "Together these used 82 vCPU-hours."]}}